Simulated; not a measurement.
{"formula": "Fe2PdBr8", "space_group": "C2/m", "property": "refractive index and optical absorption", "method": {"name": "r²SCAN+U+rVV10 by independent particles, moved to HSE06's gap, without excitons, local fields, phonons or spin–orbit coupling", "program": "dft", "known_error": "We have no test on magnets, and in our tests on 54 other crystals with direct gaps over 1.2 eV, it missed the refractive index measured below the gap by 3% on average."}, "notes": ["In a magnet one shift for all transitions is crude, and those within an ion's own shell, which colour many such crystals, are missing.", "The onsets share the error of HSE06's gap. In our tests on 44 magnetic insulators of 3d metals, HSE06 missed the measured gap, mostly an edge of absorption, by 0.7 eV on average, and was usually too wide.", "The remaining notes are on the crystal's structure and ground state.", "In our tests on five chlorides and bromides, the gap in r²SCAN with a U was up to 1.5 eV too narrow.", "r²SCAN+U+rVV10 can choose the wrong magnetic order, or give one to a crystal that really has none."], "caution": "The crystal's structure or ground state is in some doubt; see the notes after the results.", "structure": {"cell": {"a": 12.545, "b": 7.699, "c": 7.008, "beta": 94.34}, "sites": [["Fe", "4i", 0.2051, 0, 0.3345], ["Pd", "2a", 0, 0, 0], ["Br", "4i", 0.1573, 0, 0.6469], ["Br", "4i", 0.3863, 0, 0.3158], ["Br", "8j", 0.1164, 0.2298, 0.1468]], "relaxed_in": "r²SCAN+U+rVV10 (U = 2.5 eV on Fe)", "starting_structure": "a calculated one from the Alexandria database"}, "values": {"refractive_index_at_long_wavelengths": 2.11, "electronic_permittivity": 4.45, "refractive_index_at_589_nm": 2.31, "refractive_index_at_589_nm_by_polarisation": {"along b": 2.18, "at 29° from c": 2.25, "at 33° from a": 2.47}, "birefringence_at_long_wavelengths": 0.212, "birefringence_at_589_nm": 0.294, "abbe_number": null, "onset_of_direct_absorption_at_1_per_μm_eV": 2.5, "onset_above_band_gap_eV": 0.09, "onset_of_direct_absorption_at_10_per_μm_eV": 3.02, "direct_absorption_at_589_nm_per_μm": 0, "efficiency_of_an_ideal_solar_cell_0.5_μm_thick_by_direct_absorption_percent": 11.3}, "ground_state": {"method": "r²SCAN+U+rVV10", "program": "dft", "energy_above_hull_meV_per_atom": 67, "magnetic_order": "antiferromagnetic"}, "notes_on_the_results": {"notes": ["Every transition is moved up by 1.04 eV, which makes the least direct gap 2.41 eV, as in HSE06. That is also its band gap, to within 0.02 eV.", "The transition across r²SCAN+U+rVV10's least direct gap is forbidden or nearly so: its Kane energy 2|p|²/m is under 0.01 eV. The first transition at that point whose mean Kane energy is 1 eV or more lies 2.65 eV higher.", "Some polarisation reaches 1 per μm at 2.47 eV, and at 2.76 eV all of them do, a spread of 0.29 eV. The first polarisation lies nearly perpendicular to the bc plane and the last at 32° from a, 22° apart. In between, the strongest absorption falls back to 1.0 per μm, at 2.59 eV.", "Up to 9 eV, the mean ε₂, smoothed by 0.1 eV, has peaks of 5.5 at 3.2 eV, 4.9 at 3.9 eV, 2.5 at 5.6 eV and 1.9 at 7.0 eV.", "The mean index rises by 0.2452 from 656 to 486 nm, for an Abbe number of 5.3, which doesn't count, since the crystal absorbs at or near those wavelengths.", "Sunlight (AM1.5G) offers 7.4 mA/cm² above the band gap of 2.40 eV, of which a film 500 nm thick on a mirror, with no reflection at its front, absorbs 5.8. With only the radiative loss of a perfect absorber with that gap, a film's efficiency would be 11.3%.", "The remaining notes are on the crystal's structure and ground state.", "The crystal's relaxation moved far from the starting structure."]}, "run_times": {"this_property": ["HSE06 single point with band energies (22 atoms, 16 k-points, bands at 3 k-points, spin-polarised): 55 s on 32 vCPUs (Intel Xeon).", "r²SCAN+U+rVV10 single point with independent-particle optics (22 atoms, 72 k-points, 254 bands, k·p interpolation between the k-points, spin-polarised): 3.2 min on 16 vCPUs (Intel Xeon).", "r²SCAN+U+rVV10 single point with independent-particle optics (22 atoms, 72 k-points, 1 k-point for the optics, 65 empty bands, spin-polarised): 4.4 min on 16 vCPUs (Intel Xeon).", "Together these used 2.5 vCPU-hours."]}}